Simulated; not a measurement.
{"formula": "Hf6MnFe5", "space_group": "Immm", "property": "magnetic ground state among collinear orders", "method": {"name": "r²SCAN", "program": "dft", "known_error": "On metals of V to Ni other than oxides and halides in our tests, it told rightly whether a magnet has a net moment or is an antiferromagnet in 82 of 96, made strong magnets' net moments 14% too large on average, and gave moments to 13 of 22 that have no magnetic order. Its competing phases and elements may have used any of our builds. Put on one zero, their energies agreed within 0.13 meV per atom in nine of ten, but about one magnetic run in fifty ended in another state."}, "notes": ["The values leave out spin–orbit coupling.", "r²SCAN puts the magnetic metals Cr, Fe and Co too low in energy beside many of their compounds, so one that has been made can seem unstable, most of all where that element is among its competing phases."], "structure": {"cell": {"a": 4.419, "b": 6.249, "c": 13.257}, "sites": [["Hf", "4g", 0, 0.2487, 0], ["Hf", "8l", 0, 0.2506, 0.3339], ["Mn", "2b", 0, 0.5, 0.5], ["Fe", "2c", 0.5, 0.5, 0], ["Fe", "4i", 0, 0, 0.1675], ["Fe", "4j", 0.5, 0, 0.333]], "relaxed_in": "r²SCAN", "starting_structure": "a calculated one from the Alexandria database"}, "values": {"magnetic_order": "none", "kind_of_order_is_decided_in_this_method": true, "net_moment_μB_per_formula_unit": 0.0}, "ground_state": {"method": "r²SCAN", "program": "dft", "energy_above_hull_meV_per_atom": 74}, "notes_on_the_results": {"notes": ["This is the lowest state found from 16 collinear starts. With the two compared states relaxed and with the full k-points, this state lies 32 meV per Mn or Fe atom below parallel spins."]}}